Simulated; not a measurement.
{"material": "amorphous Si₀.₈Be₀.₂O₁.₈ on Si", "family": "amorphous insulators on silicon, germanium and other cubic channels", "design": {"channel": "Si", "host": "Si", "guest": "Be", "share": 0.2, "nitrogen": 0}, "what": "one periodic stack of amorphous Si₀.₈Be₀.₂O₁.₈ and Si(001), with two interfaces", "formula": "Be9O97Si124", "method": "A stack is periodic, with two abrupt interfaces on Si(001), and has no native oxide, interlayer, hydrogen or fixed charge. The insulator has just enough extra anions to take the electrons of the faces' cut bonds. The insulator was melted and quenched between the faces by the learned potential PET-MAD, with every mass set to 25 u, under restraints that keep the channel whole, its back bonds free of anions, the anions apart and the film unpolarised. Then r²SCAN relaxed it for up to about eight steps at one k-point, with the channel's inner planes held, and lined up the two sides by the potentials at their atoms. The insulator's edges are medians over 6 cells of the glass alone, which PET-MAD quenched and r²SCAN relaxed. They are from PBE0 with 1/ε∞ of exact exchange, in one snapshot of PET-MAD's zero-point and 300 K vibrations. The channel's edges are HSE06's at r²SCAN's lattice, with the valence edge raised as spin–orbit coupling raises r²SCAN's. The code is our DFT code, but for the channel's lattice and spin–orbit shift and the glass's ε∞, which are VASP's.", "check_against_measurements": {"summary": "This method failed its check, against internal photoemission from one group on 12 channels and photoemission from seven groups on silicon. Between channels, a change in the insulator's conduction edge over the channel's valence edge was 0.68 eV off (root mean square), where 0.5 was allowed and predicting no change gives 0.70. A change of insulator was 0.69 eV off for electrons, against 0.64, and 0.87 for holes, against 0.92. Without silica, both were about twice as far off as predicting no change. Against internal photoemission, the conduction edges of insulators other than silica lay 0.5 eV too low on silicon, on average, and 0.5 eV too high on germanium. Barriers for holes were 0.7 eV too high on average, and Al₂O₃'s and HfO₂'s on silicon 0.9 to 2.3 eV too high. Nine of the alloy channels weren't compared, SiGe among them. The channel's gap, which the barrier for electrons subtracts, is unchecked, as are the density, the permittivity and the bonds.", "properties": {}}, "caveats": ["The potential feels no long-range field, and it sets where the ions near the interface end up, and so the interface's dipole. Melting eight pairs again in r²SCAN moved their mean barriers by up to 0.7 eV, and the standard errors leave that out.", "A stack has a gap if r²SCAN gives it over 0.3 eV at its one k-point. The others are averaged in, and the mean is unsound if they are the majority.", "By our own rule, a cell is partly crystallised if its cations' strongest Bragg peak is over half a perfect crystal's. Glassy ones have 0.15 to 0.4 of it, and some lie between.", "The hybrid's gaps of these glasses can miss those of real films by about 2 eV either way. Silica's is 9.9 eV against a measured 8.9 (Afanas'ev and Stesmans, 2000)."], "against_photoemission": "This very pair wasn't compared. In the check's SiO₂ on Si, the insulator's conduction edge over the channel's valence edge is 0.11 eV below the median of 3 series of measurements (whose values span 0.2 eV), and the barrier for holes is 1.13 eV above the median of 5 series of measurements (whose values span 0.5 eV). This design may miss by another amount.", "this_stack": {"electron_barrier_ev": 3.009, "hole_barrier_ev": 5.169, "r2scan_gap_at_one_k_point_ev": 1.265}, "mean_of_all_stacks": {"electron_barrier_ev": 3.11, "hole_barrier_ev": 5.065, "percent_with_a_gap": 80.0}, "partly_crystallised": false, "strongest_bragg_peak_of_the_cations": 0.213, "mean_atom_of_the_channel_faces": {"bonds_to_insulator_anions": 2.0, "bonds_to_insulator_cations": 0.0, "bonds_along_the_face": 0.0, "share_with_under_four_bonds": 0.0}, "largest_force_left_ev_angstrom": 0.092, "quench_ps": 13.8, "structure_from_learned_potential": {"lattice_angstrom": [[10.88, 0.0, 0.0], [0.0, 10.88, 0.0], [0.0, 0.0, 31.994]], "sites_fractional": [["Si", 0.0321, 0.0571, 0.4292], ["Si", 0.244, 0.2532, 0.4167], ["Si", 0.0001, 0.5036, 0.4276], ["Si", 0.293, 0.8011, 0.4236], ["Si", 0.5025, 0.0027, 0.4139], ["Si", 0.7079, 0.2045, 0.4301], ["Si", 0.4422, 0.4746, 0.43], ["Si", 0.7548, 0.7537, 0.4142], ["Si", 0.1164, 0.3828, 0.3806], ["Si", 0.374, 0.1313, 0.3769], ["Si", 0.1258, 0.8925, 0.3879], ["Si", 0.3667, 0.6284, 0.3832], ["Si", 0.6122, 0.3725, 0.392], ["Si", 0.8706, 0.1304, 0.3851], ["Si", 0.6217, 0.8707, 0.3748], ["Si", 0.882, 0.62, 0.38], ["Si", 0.9944, 0.2512, 0.3401], ["Si", 0.248, 0.9998, 0.3391], ["Si", 0.0066, 0.7558, 0.3419], ["Si", 0.2463, 0.5034, 0.3394], ["Si", 0.5048, 0.258, 0.3399], ["Si", 0.7551, 0.002, 0.3392], ["Si", 0.4943, 0.7424, 0.3378], ["Si", 0.7443, 0.4931, 0.3432], ["Si", 0.125, 0.125, 0.2975], ["Si", 0.375, 0.375, 0.2975], ["Si", 0.125, 0.625, 0.2975], ["Si", 0.375, 0.875, 0.2975], ["Si", 0.625, 0.125, 0.2975], ["Si", 0.875, 0.375, 0.2975], ["Si", 0.625, 0.625, 0.2975], ["Si", 0.875, 0.875, 0.2975], ["Si", 0.0, 0.0, 0.255], ["Si", 0.25, 0.25, 0.255], ["Si", 0.0, 0.5, 0.255], ["Si", 0.25, 0.75, 0.255], ["Si", 0.5, 0.0, 0.255], ["Si", 0.75, 0.25, 0.255], ["Si", 0.5, 0.5, 0.255], ["Si", 0.75, 0.75, 0.255], ["Si", 0.125, 0.375, 0.2125], ["Si", 0.375, 0.125, 0.2125], ["Si", 0.125, 0.875, 0.2125], ["Si", 0.375, 0.625, 0.2125], ["Si", 0.625, 0.375, 0.2125], ["Si", 0.875, 0.125, 0.2125], ["Si", 0.625, 0.875, 0.2125], ["Si", 0.875, 0.625, 0.2125], ["Si", 0.0, 0.25, 0.17], ["Si", 0.25, 0.0, 0.17], ["Si", 0.0, 0.75, 0.17], ["Si", 0.25, 0.5, 0.17], ["Si", 0.5, 0.25, 0.17], ["Si", 0.75, 0.0, 0.17], ["Si", 0.5, 0.75, 0.17], ["Si", 0.75, 0.5, 0.17], ["Si", 0.125, 0.125, 0.1275], ["Si", 0.375, 0.375, 0.1275], ["Si", 0.125, 0.625, 0.1275], ["Si", 0.375, 0.875, 0.1275], ["Si", 0.625, 0.125, 0.1275], ["Si", 0.875, 0.375, 0.1275], ["Si", 0.625, 0.625, 0.1275], ["Si", 0.875, 0.875, 0.1275], ["Si", 0.0061, 0.9969, 0.08], ["Si", 0.2531, 0.2449, 0.0874], ["Si", 0.0001, 0.5003, 0.0831], ["Si", 0.2471, 0.7515, 0.0812], ["Si", 0.5024, 0.9981, 0.0857], ["Si", 0.7535, 0.2495, 0.0832], ["Si", 0.5012, 0.4995, 0.0861], ["Si", 0.7583, 0.7436, 0.0858], ["Si", 0.1267, 0.3641, 0.0457], ["Si", 0.3812, 0.1268, 0.0442], ["Si", 0.1371, 0.8748, 0.0298], ["Si", 0.3743, 0.617, 0.0429], ["Si", 0.6324, 0.385, 0.0427], ["Si", 0.8774, 0.1276, 0.0383], ["Si", 0.6328, 0.8715, 0.0469], ["Si", 0.8806, 0.6277, 0.0376], ["Si", 0.0242, 0.2378, 0.9963], ["Si", 0.2486, 0.0478, 0.9921], ["Si", 0.9783, 0.7653, 0.988], ["Si", 0.2777, 0.4546, 0.0051], ["Si", 0.4947, 0.2678, 0.0048], ["Si", 0.7716, 0.97, 0.0018], ["Si", 0.516, 0.738, 0.0069], ["Si", 0.7213, 0.5363, 0.9976], ["O", 0.6855, 0.5896, 0.8779], ["Si", 0.0364, 0.8787, 0.6913], ["Si", 0.2451, 0.2899, 0.618], ["O", 0.965, 0.0166, 0.474], ["O", 0.3804, 0.2905, 0.5975], ["Si", 0.0284, 0.08, 0.8533], ["Be", 0.0486, 0.2771, 0.9084], ["Be", 0.0745, 0.1427, 0.771], ["O", 0.5357, 0.8967, 0.6949], ["O", 0.7704, 0.4227, 0.5266], ["O", 0.3701, 0.7241, 0.7676], ["O", 0.4595, 0.2711, 0.7411], ["O", 0.491, 0.6055, 0.8293], ["O", 0.4485, 0.287, 0.5182], ["O", 0.9957, 0.2957, 0.9515], ["Si", 0.6707, 0.7425, 0.5017], ["O", 0.1306, 0.8008, 0.6625], ["Si", 0.3836, 0.8557, 0.791], ["Si", 0.8405, 0.0804, 0.796], ["O", 0.7593, 0.5237, 0.6025], ["O", 0.2899, 0.6173, 0.684], ["O", 0.1619, 0.2808, 0.8815], ["Be", 0.4317, 0.6856, 0.4873], ["O", 0.3053, 0.8862, 0.9082], ["Si", 0.1229, 0.6963, 0.4873], ["Si", 0.8079, 0.2353, 0.8699], ["O", 0.9212, 0.0035, 0.8309], ["O", 0.5004, 0.034, 0.6295], ["O", 0.754, 0.0287, 0.7046], ["Si", 0.7792, 0.6204, 0.8381], ["O", 0.7131, 0.8077, 0.7358], ["O", 0.127, 0.6835, 0.5364], ["Si", 0.2365, 0.54, 0.9199], ["O", 0.9101, 0.6362, 0.8608], ["O", 0.7213, 0.167, 0.9022], ["Si", 0.8425, 0.0783, 0.6687], ["O", 0.6165, 0.6409, 0.9865], ["O", 0.5789, 0.601, 0.7543], ["O", 0.527, 0.7777, 0.5], ["O", 0.9, 0.2149, 0.6732], ["O", 0.0724, 0.4754, 0.5657], ["Si", 0.3827, 0.1057, 0.903], ["Si", 0.548, 0.3311, 0.7042], ["Si", 0.8632, 0.5854, 0.6317], ["O", 0.1094, 0.7685, 0.8698], ["O", 0.6974, 0.0025, 0.9592], ["O", 0.1227, 0.9329, 0.7285], ["O", 0.1964, 0.4768, 0.9637], ["O", 0.9882, 0.7123, 0.9398], ["O", 0.3205, 0.0083, 0.6849], ["O", 0.9388, 0.1265, 0.7622], ["Si", 0.2526, 0.7249, 0.6495], ["O", 0.4462, 0.5538, 0.4726], ["O", 0.9749, 0.2934, 0.5219], ["O", 0.0117, 0.7898, 0.4788], ["O", 0.7297, 0.9862, 0.7869], ["O", 0.1072, 0.992, 0.8822], ["O", 0.7663, 0.4901, 0.9513], ["O", 0.9459, 0.7859, 0.7164], ["Si", 0.435, 0.9379, 0.6622], ["O", 0.9687, 0.6545, 0.6038], ["Si", 0.7023, 0.4603, 0.9069], ["O", 0.1065, 0.5448, 0.8946], ["O", 0.742, 0.7499, 0.8163], ["Be", 0.2057, 0.2405, 0.7005], ["O", 0.9589, 0.9793, 0.6647], ["O", 0.342, 0.9736, 0.764], ["O", 0.9204, 0.4733, 0.6583], ["O", 0.4587, 0.4363, 0.6827], ["Si", 0.102, 0.3453, 0.543], ["O", 0.3155, 0.0878, 0.9478], ["O", 0.1442, 0.1569, 0.4399], ["O", 0.6034, 0.0944, 0.4382], ["O", 0.0978, 0.5793, 0.4572], ["O", 0.802, 0.3802, 0.8797], ["O", 0.666, 0.3917, 0.7295], ["Si", 0.313, 0.4709, 0.6808], ["Si", 0.8171, 0.7175, 0.711], ["Si", 0.3469, 0.3471, 0.7626], ["O", 0.7804, 0.8505, 0.5068], ["O", 0.2402, 0.4278, 0.6396], ["Si", 0.4531, 0.6076, 0.7822], ["O", 0.2648, 0.7435, 0.4724], ["O", 0.2146, 0.2035, 0.6567], ["Si", 0.8573, 0.3441, 0.4965], ["O", 0.571, 0.4031, 0.9092], ["O", 0.7034, 0.6826, 0.4557], ["O", 0.4968, 0.7314, 0.9004], ["O", 0.7967, 0.6908, 0.6615], ["Be", 0.6623, 0.9285, 0.7074], ["O", 0.5178, 0.0454, 0.9054], ["O", 0.3884, 0.3627, 0.9877], ["O", 0.1218, 0.1254, 0.989], ["O", 0.3454, 0.3503, 0.4435], ["O", 0.3455, 0.482, 0.8945], ["O", 0.7481, 0.0854, 0.628], ["O", 0.4414, 0.8216, 0.9726], ["Si", 0.4943, 0.3078, 0.5652], ["O", 0.5333, 0.8639, 0.7976], ["O", 0.5906, 0.2356, 0.6686], ["O", 0.8421, 0.8697, 0.429], ["Si", 0.7004, 0.5158, 0.7562], ["Si", 0.6911, 0.5069, 0.5584], ["O", 0.2527, 0.371, 0.7192], ["Si", 0.6766, 0.8485, 0.786], ["O", 0.2056, 0.357, 0.5082], ["Be", 0.5381, 0.6369, 0.871], ["O", 0.2783, 0.6754, 0.9363], ["O", 0.2145, 0.6531, 0.6071], ["Si", 0.2567, 0.221, 0.8493], ["O", 0.8125, 0.5859, 0.7333], ["Be", 0.3364, 0.3335, 0.4967], ["Si", 0.2477, 0.0122, 0.728], ["O", 0.558, 0.4456, 0.5664], ["Si", 0.386, 0.7747, 0.928], ["O", 0.7544, 0.5098, 0.8043], ["Be", 0.9037, 0.3436, 0.6657], ["O", 0.5963, 0.2128, 0.5839], ["O", 0.3907, 0.2511, 0.8864], ["O", 0.3012, 0.2869, 0.8056], ["O", 0.9066, 0.426, 0.4569], ["O", 0.3074, 0.0783, 0.8593], ["Si", 0.8962, 0.8831, 0.4762], ["O", 0.5636, 0.2027, 0.9653], ["O", 0.1449, 0.2601, 0.5819], ["Si", 0.2059, 0.8815, 0.8706], ["O", 0.7727, 0.238, 0.4747], ["O", 0.1875, 0.1506, 0.7379], ["O", 0.9527, 0.1898, 0.8796], ["Be", 0.4369, 0.3811, 0.8996], ["O", 0.1186, 0.1458, 0.8185], ["O", 0.3742, 0.4883, 0.7699], ["Si", 0.6253, 0.1051, 0.9337], ["O", 0.3995, 0.9045, 0.4344], ["O", 0.6885, 0.6428, 0.5379], ["O", 0.3674, 0.8172, 0.6408], ["O", 0.783, 0.199, 0.8218], ["Si", 0.0952, 0.6145, 0.5803], ["Si", 0.0244, 0.668, 0.8922], ["O", 0.2881, 0.856, 0.8293], ["O", 0.8751, 0.8736, 0.9849], ["Si", 0.6082, 0.1393, 0.6281]]}, "structure_after_r2scan": {"lattice_angstrom": [[10.88, 0.0, 0.0], [0.0, 10.88, 0.0], [0.0, 0.0, 31.994]], "sites_fractional": [["Si", 0.033, 0.0576, 0.4299], ["Si", 0.2437, 0.2527, 0.4175], ["Si", 0.9996, 0.5038, 0.4281], ["Si", 0.2952, 0.803, 0.4249], ["Si", 0.504, 0.0031, 0.4154], ["Si", 0.7086, 0.2041, 0.4308], ["Si", 0.4414, 0.474, 0.4311], ["Si", 0.7562, 0.753, 0.4153], ["Si", 0.1163, 0.3826, 0.3814], ["Si", 0.3746, 0.1309, 0.3779], ["Si", 0.1272, 0.8929, 0.3888], ["Si", 0.3676, 0.6291, 0.3843], ["Si", 0.611, 0.3709, 0.3929], ["Si", 0.8708, 0.1304, 0.3859], ["Si", 0.6227, 0.8707, 0.3761], ["Si", 0.8809, 0.619, 0.3804], ["Si", 0.9942, 0.251, 0.3403], ["Si", 0.2486, 0.0001, 0.3394], ["Si", 0.0068, 0.7556, 0.3422], ["Si", 0.2464, 0.5041, 0.3399], ["Si", 0.5042, 0.2572, 0.3401], ["Si", 0.7555, 0.0015, 0.3396], ["Si", 0.4954, 0.7428, 0.3383], ["Si", 0.7436, 0.492, 0.3432], ["Si", 0.125, 0.125, 0.2975], ["Si", 0.375, 0.375, 0.2975], ["Si", 0.125, 0.625, 0.2975], ["Si", 0.375, 0.875, 0.2975], ["Si", 0.625, 0.125, 0.2975], ["Si", 0.875, 0.375, 0.2975], ["Si", 0.625, 0.625, 0.2975], ["Si", 0.875, 0.875, 0.2975], ["Si", 0.0, 0.0, 0.255], ["Si", 0.25, 0.25, 0.255], ["Si", 0.0, 0.5, 0.255], ["Si", 0.25, 0.75, 0.255], ["Si", 0.5, 0.0, 0.255], ["Si", 0.75, 0.25, 0.255], ["Si", 0.5, 0.5, 0.255], ["Si", 0.75, 0.75, 0.255], ["Si", 0.125, 0.375, 0.2125], ["Si", 0.375, 0.125, 0.2125], ["Si", 0.125, 0.875, 0.2125], ["Si", 0.375, 0.625, 0.2125], ["Si", 0.625, 0.375, 0.2125], ["Si", 0.875, 0.125, 0.2125], ["Si", 0.625, 0.875, 0.2125], ["Si", 0.875, 0.625, 0.2125], ["Si", 0.0, 0.25, 0.17], ["Si", 0.25, 0.0, 0.17], ["Si", 0.0, 0.75, 0.17], ["Si", 0.25, 0.5, 0.17], ["Si", 0.5, 0.25, 0.17], ["Si", 0.75, 0.0, 0.17], ["Si", 0.5, 0.75, 0.17], ["Si", 0.75, 0.5, 0.17], ["Si", 0.125, 0.125, 0.1275], ["Si", 0.375, 0.375, 0.1275], ["Si", 0.125, 0.625, 0.1275], ["Si", 0.375, 0.875, 0.1275], ["Si", 0.625, 0.125, 0.1275], ["Si", 0.875, 0.375, 0.1275], ["Si", 0.625, 0.625, 0.1275], ["Si", 0.875, 0.875, 0.1275], ["Si", 0.0057, 0.9966, 0.0805], ["Si", 0.2528, 0.2452, 0.0877], ["Si", 0.0002, 0.5002, 0.0837], ["Si", 0.2471, 0.7509, 0.0817], ["Si", 0.5024, 0.9978, 0.0863], ["Si", 0.7532, 0.2491, 0.0842], ["Si", 0.5009, 0.4989, 0.0866], ["Si", 0.7581, 0.7434, 0.086], ["Si", 0.1256, 0.3646, 0.0462], ["Si", 0.3813, 0.1257, 0.045], ["Si", 0.1364, 0.8743, 0.0306], ["Si", 0.3722, 0.6152, 0.0436], ["Si", 0.6324, 0.3833, 0.0438], ["Si", 0.8748, 0.127, 0.0393], ["Si", 0.6312, 0.8712, 0.0475], ["Si", 0.8803, 0.6259, 0.038], ["Si", 0.0215, 0.2366, 0.9986], ["Si", 0.2454, 0.0479, 0.9946], ["Si", 0.9767, 0.7661, 0.9902], ["Si", 0.2772, 0.4532, 0.0057], ["Si", 0.4942, 0.2674, 0.0064], ["Si", 0.7698, 0.9697, 0.0032], ["Si", 0.515, 0.7356, 0.0088], ["Si", 0.7194, 0.5349, 0.9993], ["O", 0.684, 0.591, 0.8798], ["Si", 0.0348, 0.8823, 0.6937], ["Si", 0.2445, 0.2935, 0.6203], ["O", 0.9656, 0.0184, 0.4748], ["O", 0.3798, 0.303, 0.6003], ["Si", 0.0256, 0.0802, 0.8556], ["Be", 0.0444, 0.2755, 0.911], ["Be", 0.0734, 0.1433, 0.7733], ["O", 0.5354, 0.9004, 0.6973], ["O", 0.7713, 0.4202, 0.5291], ["O", 0.3685, 0.7279, 0.7694], ["O", 0.4562, 0.2755, 0.7441], ["O", 0.4922, 0.6108, 0.8308], ["O", 0.4459, 0.2913, 0.5208], ["O", 0.9911, 0.2948, 0.9538], ["Si", 0.6732, 0.7432, 0.503], ["O", 0.1283, 0.804, 0.6649], ["Si", 0.3826, 0.8579, 0.7936], ["Si", 0.8398, 0.081, 0.7976], ["O", 0.7597, 0.5252, 0.6046], ["O", 0.2857, 0.6204, 0.6865], ["O", 0.1579, 0.2791, 0.8842], ["Be", 0.4341, 0.6828, 0.4889], ["O", 0.3017, 0.8874, 0.9114], ["Si", 0.125, 0.6967, 0.488], ["Si", 0.805, 0.2357, 0.8712], ["O", 0.919, 0.0041, 0.8328], ["O", 0.4979, 0.0369, 0.6321], ["O", 0.7537, 0.0317, 0.7072], ["Si", 0.7773, 0.6224, 0.84], ["O", 0.7119, 0.8096, 0.7376], ["O", 0.1332, 0.6713, 0.5367], ["Si", 0.2352, 0.5388, 0.9199], ["O", 0.9079, 0.6385, 0.8627], ["O", 0.715, 0.1664, 0.902], ["Si", 0.841, 0.083, 0.6712], ["O", 0.6148, 0.639, 0.9878], ["O", 0.5754, 0.6031, 0.7556], ["O", 0.5286, 0.7742, 0.5025], ["O", 0.8981, 0.2197, 0.6758], ["O", 0.0691, 0.4721, 0.5707], ["Si", 0.3791, 0.1041, 0.9054], ["Si", 0.5436, 0.3342, 0.7067], ["Si", 0.8645, 0.589, 0.6327], ["O", 0.1073, 0.7711, 0.8716], ["O", 0.6972, 0.004, 0.9603], ["O", 0.1215, 0.9354, 0.731], ["O", 0.1982, 0.4729, 0.9634], ["O", 0.9881, 0.7131, 0.9418], ["O", 0.3209, 0.01, 0.6883], ["O", 0.9384, 0.1263, 0.7639], ["Si", 0.2496, 0.7274, 0.6515], ["O", 0.445, 0.55, 0.4747], ["O", 0.9745, 0.2933, 0.5243], ["O", 0.0142, 0.7926, 0.4838], ["O", 0.7284, 0.9874, 0.7887], ["O", 0.1042, 0.993, 0.8849], ["O", 0.7621, 0.4865, 0.9529], ["O", 0.9442, 0.7897, 0.7189], ["Si", 0.4337, 0.9401, 0.6646], ["O", 0.9684, 0.6586, 0.6042], ["Si", 0.6993, 0.4603, 0.9082], ["O", 0.1042, 0.5464, 0.8955], ["O", 0.7399, 0.7523, 0.8184], ["Be", 0.2062, 0.244, 0.7031], ["O", 0.958, 0.9844, 0.6675], ["O", 0.3371, 0.9771, 0.7679], ["O", 0.9228, 0.4792, 0.6603], ["O", 0.4537, 0.4391, 0.6854], ["Si", 0.1008, 0.3453, 0.5457], ["O", 0.3119, 0.0902, 0.9501], ["O", 0.1448, 0.1577, 0.4416], ["O", 0.6046, 0.0941, 0.4403], ["O", 0.097, 0.5838, 0.4566], ["O", 0.7993, 0.3805, 0.881], ["O", 0.6624, 0.3944, 0.7315], ["Si", 0.3081, 0.474, 0.6832], ["Si", 0.8163, 0.7202, 0.7124], ["Si", 0.3432, 0.3509, 0.7656], ["O", 0.7809, 0.853, 0.5079], ["O", 0.2323, 0.4304, 0.6428], ["Si", 0.451, 0.6111, 0.7841], ["O", 0.2661, 0.7452, 0.4738], ["O", 0.2218, 0.2063, 0.6595], ["Si", 0.8581, 0.3443, 0.4979], ["O", 0.5672, 0.4048, 0.9094], ["O", 0.7051, 0.6828, 0.4571], ["O", 0.4952, 0.7334, 0.9021], ["O", 0.7987, 0.6946, 0.6628], ["Be", 0.6619, 0.9317, 0.7096], ["O", 0.5138, 0.0436, 0.9077], ["O", 0.3893, 0.363, 0.9888], ["O", 0.118, 0.1239, 0.9904], ["O", 0.3431, 0.3503, 0.4453], ["O", 0.3425, 0.4815, 0.8934], ["O", 0.7448, 0.0897, 0.6311], ["O", 0.4385, 0.8188, 0.9748], ["Si", 0.493, 0.3141, 0.5672], ["O", 0.5323, 0.8674, 0.7994], ["O", 0.5855, 0.2371, 0.6715], ["O", 0.8481, 0.865, 0.4305], ["Si", 0.6976, 0.5189, 0.7578], ["Si", 0.6936, 0.5085, 0.5598], ["O", 0.2491, 0.3755, 0.7223], ["Si", 0.6753, 0.8501, 0.7877], ["O", 0.2056, 0.363, 0.5118], ["Be", 0.5375, 0.639, 0.873], ["O", 0.2779, 0.673, 0.937], ["O", 0.2118, 0.6555, 0.6093], ["Si", 0.2541, 0.2211, 0.852], ["O", 0.8098, 0.5892, 0.735], ["Be", 0.335, 0.339, 0.4984], ["Si", 0.2464, 0.0149, 0.7308], ["O", 0.5595, 0.4501, 0.5686], ["Si", 0.384, 0.7746, 0.9299], ["O", 0.7519, 0.5126, 0.8058], ["Be", 0.9061, 0.3486, 0.6671], ["O", 0.5922, 0.2171, 0.5868], ["O", 0.3866, 0.25, 0.8883], ["O", 0.2971, 0.288, 0.8081], ["O", 0.9088, 0.4301, 0.4598], ["O", 0.3036, 0.077, 0.8616], ["Si", 0.8986, 0.8842, 0.4777], ["O", 0.5634, 0.2044, 0.9663], ["O", 0.1446, 0.2592, 0.5847], ["Si", 0.2045, 0.8835, 0.873], ["O", 0.7738, 0.2393, 0.4756], ["O", 0.1864, 0.1535, 0.7402], ["O", 0.9486, 0.189, 0.8819], ["Be", 0.434, 0.3814, 0.8998], ["O", 0.1159, 0.1452, 0.8206], ["O", 0.3697, 0.4915, 0.7741], ["Si", 0.6228, 0.1052, 0.9349], ["O", 0.4012, 0.9063, 0.4368], ["O", 0.6955, 0.6438, 0.5393], ["O", 0.3653, 0.8194, 0.6438], ["O", 0.7828, 0.2005, 0.8228], ["Si", 0.095, 0.6136, 0.5814], ["Si", 0.0229, 0.67, 0.894], ["O", 0.2909, 0.8537, 0.8329], ["O", 0.8745, 0.8751, 0.9861], ["Si", 0.6046, 0.1431, 0.6305]]}, "definitions": "The barrier for holes is the channel's valence edge less the insulator's, and that for electrons is the insulator's conduction edge less the channel's. By our own rule, the glass's valence edge passes over one filled level for every 20 anions, which in oxides usually puts it 0.2 to 0.7 eV under the highest, and with nitrogen can put it further. Its conduction edge passes over up to as many empty levels that are spread over fewer than ten atoms.", "run_times": ["r²SCAN and HSE06 on the channel's crystal in our DFT code (8 atoms): 26 s on 16 vCPUs (Intel Xeon).", "melt, quench and vibrations of the glass with PET-MAD, 6 runs (126 atoms): 2,245 to 2,468 s each on 4 vCPUs (AMD EPYC).", "r²SCAN relaxation of the glass in our DFT code, 6 runs (126 atoms): 110 to 371 s each on 16 vCPUs (AMD EPYC).", "levels of the glass in our DFT code, once with HSE06 and twice with dielectric-dependent PBE0, 6 runs (126 atoms): 200 to 376 s each on 16 vCPUs (AMD EPYC, Intel Xeon).", "melt and quench of the insulator on the channel with PET-MAD, 10 runs (230 atoms): 702 to 1,488 s each on 16 vCPUs (AMD EPYC, Intel Xeon).", "r²SCAN relaxation of the stack in our DFT code, 10 runs (230 atoms): 87 to 315 s each on 16 vCPUs (AMD EPYC, Intel Xeon)."]}